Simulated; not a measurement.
{"material": "amorphous SiO₂/largely crystalline HfO₂ with an oxide layer of 75% Ag and 25% Mo", "family": "dipole layers between amorphous silica and largely crystalline hafnia", "design": {"dopant": "Mo", "codopant": "Ag", "share": 75}, "added_cations_1e14_per_cm2": {"Ag": 5.44, "Mo": 1.81}, "method": "Learned potentials made this structure. NEP89 quenched the two films, and PET-MAD relaxed them, and then, with every mass set to 25 u, melted the middle of the stack at 5000 K, held it at 3200 K for 4.5 ps, cooled it to 1400 K in 9 ps and then to 100 K, and relaxed it. r²SCAN at 500 eV (PAW, Γ point, dipole correction) then relaxed it for up to 12 steps, towards 0.12 eV/Å. Atoms tagged 0 stayed where the potentials put them, and those tagged 2 moved as one body. The undoped stacks' and crystalline oxides' values were calculated beforehand in the DFT code, with the same PAW files. A threshold shift is the vacuum step of a blank, which is the same stack with a layer of HfO₂, less this stack's.", "check_against_measurements": "This method missed its check: for six elements, differences between mean shifts were 0.32 V off, where 0.25 was allowed and predicting no change gives 0.44. That supports a large change's direction, and not its size. The other quantities are unchecked. No measured shift was compared for Ag. No measured shift was compared for Mo.", "limits": "There is no silicon channel, gate metal or fixed charge, and the layer was put at the interface by hand. The potentials have no explicit long-range electrostatics. PET-MAD's energies favour large dipoles more than r²SCAN's do, so it probably exaggerates differences between layers. The slab's free faces can set its gap. The melt's height is fixed by an assumed volume for each oxide, which the added thickness mostly repeats.", "note": "This is one small glass. Its step scatters from glass to glass by 0.6 to 1.2 V, depending on the layer, so only the mean of many is a prediction. A state's shares are as the DFT code divides it among the atoms, and another division would give other shares.", "zero_of_the_shifts": "The blank only adds HfO₂ to HfO₂, which should shift nothing, yet its vacuum step lies 0.26 ± 0.05 V from that of the stack with no layer, for an unknown cause. So the zero of these shifts is unsure by about that much, and those from the blank were mostly more negative than the measured ones.", "threshold_shift_of_all_cells_V": {"mean": -0.892, "standard_error": 0.084, "cells": 124, "mean_from_the_stack_with_no_layer": -0.617}, "r2SCAN": {"vacuum_step_hafnia_less_silica_eV": -0.869, "slab_gap_eV": 1.602, "highest_filled_state_shares": {"O": 0.33, "Si": 0.02, "Hf": 0.0, "Ag": 0.63, "Mo": 0.03}, "lowest_empty_state_shares": {"O": 0.36, "Si": 0.02, "Hf": 0.0, "Ag": 0.04, "Mo": 0.58}, "threshold_shift_V": 0.322, "largest_force_left_eV_per_angstrom": 0.104, "dopants": {"Ag": {"effective_coordination_number": 2.62, "oxygen_bond_angstrom": 2.213, "share_of_its_oxygens_on_Si": 0.43, "share_of_its_oxygens_on_Hf": 0.43}, "Mo": {"effective_coordination_number": 3.93, "oxygen_bond_angstrom": 1.785, "share_of_its_oxygens_on_Si": 0.33, "share_of_its_oxygens_on_Hf": 0.22}}, "Si_O_Si_bridges": 44, "oxygens_on_one_Si": 8, "O_O_bonds": 0}, "structure_from_the_learned_potentials": {"cell_angstrom": [10.5, 10.5, 29.0], "elements": "O O Si Si O O O O O Si O O O Si Si Si O O Si O Si O O Si O Si O Si O O O O O O O Si Si O Si O Si Si Si O O O Si Si O Si O O O O Si O O Si O O O O O O Si O O O O O Si O Hf O O O O Hf Hf Hf O O O O O Hf O Hf O Hf O O O O Hf Hf O O Hf O O O Hf Hf Hf O O O O Hf O O Hf O O Hf Hf O O O O O O O O Hf O Hf O O O O Hf O O O Hf Hf O Hf O O Hf O Ag Ag O O Ag O O O O Ag Ag Mo Mo O Ag O O", "tags": "01011100010100111110101100111011011000000010000101000001101110110101001122121222111121212111222212121112122211222112112212211112111212212221121211111111111111111", "positions_angstrom": [[4.548, 9.423, 6.214], [9.833, 3.504, 9.284], [1.286, 8.733, 8.824], [0.671, 2.642, 9.622], [3.685, 1.415, 13.615], [3.67, 0.986, 10.834], [8.358, 1.677, 8.385], [8.595, 7.397, 7.678], [8.01, 4.345, 7.49], [4.634, 6.521, 10.187], [7.079, 8.586, 5.725], [0.647, 1.672, 10.903], [4.397, 6.359, 8.602], [4.321, 5.8, 7.105], [5.673, 8.744, 11.851], [3.475, 0.423, 12.385], [8.908, 8.816, 9.795], [7.968, 5.514, 12.449], [9.185, 6.221, 11.659], [0.946, 1.65, 8.367], [9.365, 7.421, 9.081], [2.76, 8.645, 8.136], [5.928, 1.41, 9.623], [2.798, 5.203, 16.174], [8.089, 6.135, 5.499], [7.242, 4.876, 6.145], [7.642, 3.432, 16.278], [4.394, 1.958, 9.741], [4.557, 9.678, 12.552], [6.336, 0.711, 5.243], [4.949, 8.083, 10.535], [3.243, 5.878, 10.755], [6.229, 2.314, 7.282], [6.016, 7.499, 12.878], [2.365, 4.09, 12.316], [0.662, 1.818, 6.756], [0.393, 9.435, 6.149], [3.767, 2.085, 8.217], [6.037, 2.273, 5.685], [2.039, 2.406, 6.18], [8.977, 3.139, 7.954], [6.831, 1.205, 8.283], [0.758, 0.107, 11.335], [0.237, 0.528, 5.85], [6.647, 10.227, 7.662], [4.456, 2.57, 5.544], [3.451, 2.866, 6.799], [8.695, 9.106, 11.377], [1.895, 8.942, 5.707], [2.933, 4.278, 10.804], [9.952, 2.892, 6.671], [6.951, 3.549, 5.173], [3.434, 4.455, 7.081], [9.718, 8.455, 5.556], [8.378, 7.651, 6.091], [4.284, 3.434, 10.445], [1.817, 3.77, 9.767], [3.227, 8.516, 6.562], [9.747, 10.245, 11.825], [0.131, 5.562, 11.929], [1.911, 10.439, 12.461], [3.613, 6.975, 6.235], [5.737, 5.099, 13.717], [5.817, 5.715, 10.984], [6.135, 9.835, 6.164], [8.881, 6.223, 10.058], [0.512, 7.299, 9.0], [9.129, 7.767, 12.185], [0.296, 9.447, 7.762], [5.799, 5.492, 6.539], [6.389, 5.899, 12.514], [1.274, 9.6, 10.165], [1.372, 0.129, 22.297], [5.207, 8.884, 21.818], [1.081, 7.246, 20.139], [0.003, 0.133, 23.77], [2.404, 6.771, 16.419], [9.209, 1.879, 23.398], [1.371, 7.13, 22.296], [9.209, 8.878, 23.4], [3.094, 5.157, 14.576], [8.877, 5.473, 18.104], [3.843, 6.988, 19.587], [8.792, 8.81, 18.16], [5.252, 7.132, 23.776], [7.64, 7.161, 18.608], [8.064, 0.129, 23.826], [5.013, 5.324, 19.612], [2.484, 1.879, 22.014], [10.272, 5.397, 19.731], [3.54, 9.015, 18.12], [7.489, 0.295, 16.346], [0.004, 7.132, 23.771], [8.063, 3.63, 23.824], [3.956, 8.878, 23.401], [6.62, 7.13, 22.302], [6.372, 5.456, 18.093], [10.456, 5.385, 21.813], [2.356, 0.14, 18.6], [7.732, 1.88, 22.014], [1.033, 9.005, 18.174], [1.089, 0.126, 20.189], [7.658, 3.564, 18.414], [1.371, 3.63, 22.297], [4.945, 8.875, 19.654], [8.063, 7.129, 23.827], [5.252, 0.131, 23.775], [7.732, 5.38, 22.013], [6.342, 1.904, 18.247], [4.978, 1.866, 19.672], [7.734, 8.879, 22.014], [5.252, 3.631, 23.776], [3.956, 5.379, 23.402], [1.32, 5.417, 18.443], [1.096, 3.561, 20.15], [3.957, 1.878, 23.403], [7.618, 0.086, 18.421], [6.325, 7.083, 20.172], [10.457, 8.884, 21.814], [5.206, 5.384, 21.819], [3.81, 4.863, 17.458], [0.003, 3.631, 23.769], [2.811, 3.63, 23.824], [6.326, 0.101, 20.105], [9.098, 3.662, 19.872], [10.178, 1.87, 19.695], [3.584, 1.756, 17.975], [6.621, 0.128, 22.303], [3.81, 0.168, 20.003], [3.841, 3.645, 19.791], [6.375, 3.68, 20.107], [2.812, 0.129, 23.825], [2.246, 7.355, 18.348], [10.456, 1.884, 21.812], [2.485, 8.88, 22.01], [1.081, 1.807, 18.214], [9.208, 5.379, 23.399], [6.62, 3.63, 22.302], [5.205, 1.885, 21.818], [2.302, 3.51, 18.429], [9.058, 7.11, 20.037], [2.811, 7.129, 23.824], [10.171, 8.892, 19.713], [2.484, 5.38, 22.012], [4.09, 7.395, 14.419], [3.75, 1.585, 15.778], [9.378, 1.647, 14.631], [8.834, 1.858, 18.13], [5.967, 5.253, 15.876], [1.846, 3.876, 16.417], [7.11, 9.469, 11.588], [2.028, 7.193, 13.141], [0.37, 5.364, 14.514], [0.484, 2.626, 15.453], [4.71, 3.259, 13.577], [7.806, 1.796, 15.403], [1.533, 5.564, 13.243], [9.058, 0.124, 19.93], [9.744, 5.341, 16.222], [6.643, 1.806, 14.155], [6.322, 8.796, 18.22]]}, "structure_after_r2SCAN": {"cell_angstrom": [10.5, 10.5, 29.0], "elements": "O O Si Si O O O O O Si O O O Si Si Si O O Si O Si O O Si O Si O Si O O O O O O O Si Si O Si O Si Si Si O O O Si Si O Si O O O O Si O O Si O O O O O O Si O O O O O Si O Hf O O O O Hf Hf Hf O O O O O Hf O Hf O Hf O O O O Hf Hf O O Hf O O O Hf Hf Hf O O O O Hf O O Hf O O Hf Hf O O O O O O O O Hf O Hf O O O O Hf O O O Hf Hf O Hf O O Hf O Ag Ag O O Ag O O O O Ag Ag Mo Mo O Ag O O", "tags": "01011100010100111110101100111011011000000010000101000001101110110101001122121222111121212111222212121112122211222112112212211112111212212221121211111111111111111", "positions_angstrom": [[4.548, 9.423, 6.214], [9.833, 3.504, 9.281], [1.286, 8.733, 8.824], [0.678, 2.652, 9.614], [3.631, 1.38, 13.598], [3.641, 1.007, 10.82], [8.358, 1.677, 8.385], [8.595, 7.397, 7.678], [8.01, 4.345, 7.49], [4.647, 6.52, 10.179], [7.079, 8.586, 5.725], [0.644, 1.684, 10.899], [4.397, 6.359, 8.602], [4.321, 5.8, 7.105], [5.672, 8.736, 11.844], [3.457, 0.399, 12.357], [8.91, 8.806, 9.793], [7.957, 5.494, 12.45], [9.178, 6.207, 11.66], [0.946, 1.65, 8.367], [9.365, 7.412, 9.085], [2.76, 8.645, 8.136], [5.926, 1.407, 9.619], [2.428, 4.646, 16.194], [8.089, 6.135, 5.499], [7.242, 4.876, 6.145], [7.085, 2.836, 16.158], [4.395, 1.959, 9.737], [4.547, 9.677, 12.498], [6.336, 0.711, 5.243], [4.959, 8.078, 10.517], [3.271, 5.869, 10.78], [6.229, 2.314, 7.282], [6.025, 7.478, 12.843], [2.344, 3.978, 12.254], [0.662, 1.818, 6.756], [0.393, 9.435, 6.149], [3.767, 2.085, 8.217], [6.037, 2.273, 5.685], [2.039, 2.406, 6.18], [8.977, 3.139, 7.954], [6.831, 1.205, 8.283], [0.746, 0.112, 11.319], [0.237, 0.528, 5.85], [6.647, 10.227, 7.662], [4.456, 2.57, 5.544], [3.451, 2.866, 6.799], [8.689, 9.101, 11.374], [1.895, 8.942, 5.707], [2.944, 4.275, 10.775], [9.952, 2.892, 6.671], [6.951, 3.549, 5.173], [3.434, 4.455, 7.081], [9.718, 8.455, 5.556], [8.378, 7.651, 6.091], [4.301, 3.448, 10.413], [1.826, 3.783, 9.728], [3.227, 8.516, 6.562], [9.74, 10.246, 11.812], [0.114, 5.538, 11.952], [1.892, 10.417, 12.441], [3.613, 6.975, 6.235], [5.639, 5.081, 13.612], [5.855, 5.711, 10.923], [6.135, 9.835, 6.164], [8.884, 6.21, 10.058], [0.512, 7.299, 9.0], [9.124, 7.755, 12.172], [0.296, 9.447, 7.762], [5.799, 5.492, 6.539], [6.384, 5.898, 12.464], [1.268, 9.61, 10.152], [0.714, -0.471, 22.184], [4.549, 8.284, 21.704], [0.437, 6.63, 20.028], [-0.654, -0.467, 23.656], [1.899, 6.167, 16.402], [8.551, 1.279, 23.284], [0.713, 6.53, 22.182], [8.551, 8.278, 23.286], [2.962, 4.65, 14.666], [8.324, 4.896, 17.933], [3.223, 6.409, 19.526], [8.183, 8.22, 18.03], [4.594, 6.532, 23.662], [7.037, 6.568, 18.488], [7.406, -0.471, 23.712], [4.388, 4.72, 19.483], [1.826, 1.279, 21.9], [9.646, 4.798, 19.607], [2.933, 8.427, 18.029], [6.825, -0.284, 16.2], [-0.654, 6.532, 23.657], [7.406, 3.03, 23.711], [3.298, 8.278, 23.287], [5.962, 6.53, 22.188], [5.821, 4.851, 17.975], [9.798, 4.785, 21.699], [1.751, -0.449, 18.501], [7.074, 1.28, 21.9], [0.428, 8.406, 18.084], [0.447, -0.465, 20.068], [7.043, 2.959, 18.284], [0.713, 3.03, 22.183], [4.329, 8.277, 19.544], [7.405, 6.529, 23.713], [4.594, -0.469, 23.661], [7.075, 4.78, 21.899], [5.734, 1.311, 18.138], [4.361, 1.272, 19.572], [7.076, 8.279, 21.9], [4.594, 3.031, 23.663], [3.298, 4.779, 23.289], [0.697, 4.804, 18.324], [0.442, 2.976, 20.048], [3.299, 1.278, 23.289], [6.988, -0.516, 18.29], [5.7, 6.481, 20.042], [9.799, 8.284, 21.7], [4.548, 4.784, 21.705], [3.3, 4.329, 17.574], [-0.654, 3.031, 23.655], [2.153, 3.03, 23.711], [5.693, -0.498, 19.98], [8.462, 3.067, 19.729], [9.551, 1.271, 19.567], [2.997, 1.181, 17.901], [5.963, -0.472, 22.189], [3.174, -0.426, 19.913], [3.2, 3.031, 19.774], [5.74, 3.091, 19.977], [2.154, -0.471, 23.711], [1.646, 6.768, 18.287], [9.798, 1.284, 21.698], [1.827, 8.28, 21.896], [0.49, 1.237, 18.118], [8.55, 4.779, 23.285], [5.962, 3.03, 22.188], [4.547, 1.285, 21.705], [1.71, 2.928, 18.39], [8.427, 6.512, 19.921], [2.153, 6.529, 23.71], [9.542, 8.303, 19.591], [1.826, 4.78, 21.898], [4.096, 6.863, 14.563], [3.394, 1.269, 15.721], [9.045, 0.92, 14.801], [8.233, 1.247, 17.975], [5.764, 4.86, 15.763], [1.511, 3.286, 16.329], [7.109, 9.462, 11.574], [1.976, 6.866, 13.476], [0.206, 4.817, 14.472], [0.114, 2.086, 15.371], [4.81, 3.124, 13.488], [7.39, 1.19, 15.331], [1.427, 5.261, 13.317], [8.418, -0.468, 19.798], [9.395, 4.775, 16.106], [6.489, 1.275, 13.888], [5.706, 8.199, 18.098]]}, "run_times": ["melt and quench of 2 cells with the learned potential PET-MAD, 64 runs (161 atoms): 1,907 to 6,423 s each on 4 vCPUs (AMD EPYC, Intel Xeon).", "r²SCAN relaxation, 124 runs (161 atoms): 119 to 1,151 s each on 16 vCPUs (AMD EPYC, Intel Xeon).", "HSE06 single point, 4 runs (161 atoms): 482 to 932 s each on 16 vCPUs (AMD EPYC, Intel Xeon)."]}